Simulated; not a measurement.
{"formula": "ZnCr2O7", "space_group": "P2_1", "property": "refractive index and optical absorption", "method": {"name": "r²SCAN by independent particles, moved to HSE06's gap, without excitons, local fields, phonons or spin–orbit coupling", "program": "dft", "known_error": "In our tests on 54 crystals with direct gaps over 1.2 eV, it missed the refractive index measured below the gap by 3% on average, while Abbe numbers were about a quarter too high, and absorption near the edge was often only half the measured."}, "notes": ["The chromate ion also absorbs light below this gap, by an excitation within the ion, so the gap is no edge of absorption. The onsets and the Abbe number are then too high, and the index too low.", "The onsets share the error of HSE06's gap. We have no test on chromates, and in our tests on 35 oxides of other early transition metals with wide gaps, HSE06 lay 1.0 eV above the measured edge of absorption on average.", "Coordinates of k are in the reciprocal axes of the conventional cell.", "The remaining notes are on the crystal's structure and ground state.", "In a chromate or an alkali metal's vanadate, the gap in r²SCAN can be too wide, as four were by 15 to 23% in our tests."], "caution": "The crystal's structure or ground state is in some doubt; see the notes after the results.", "values": {"refractive_index_at_long_wavelengths": 2.01, "electronic_permittivity": 4.02, "refractive_index_at_589_nm": 2.1, "refractive_index_at_589_nm_by_polarisation": {"at 38° from a": 2.09, "along b": 2.1, "at 26° from c": 2.11}, "birefringence_at_long_wavelengths": 0.025, "birefringence_at_589_nm": 0.02, "abbe_number": 14, "onset_of_direct_absorption_at_1_per_μm_eV": 3.84, "onset_above_band_gap_eV": 0.1, "onset_of_direct_absorption_at_10_per_μm_eV": 3.98, "direct_absorption_at_589_nm_per_μm": 0, "efficiency_of_an_ideal_solar_cell_0.5_μm_thick_by_direct_absorption_percent": 0.2}, "structure": {"cell": {"a": 6.344, "b": 8.039, "c": 6.43, "beta": 102.32}, "sites": [["Zn", "2a", -0.0373, 0, 0.3505], ["Cr", "2a", 0.0721, 0.9154, 0.8497], ["Cr", "2a", 0.4414, 0.9986, 0.2565], ["O", "2a", 0.0547, 0.7337, 0.7392], ["O", "2a", 0.0014, 0.0565, 0.668], ["O", "2a", 0.0742, 0.4267, -0.0243], ["O", "2a", 0.2636, 0.9302, 0.3863], ["O", "2a", 0.3234, 0.4094, 0.6625], ["O", "2a", 0.3353, 0.9484, 0.9877], ["O", "2a", 0.4612, 0.1923, 0.2747]], "relaxed_in": "r²SCAN", "starting_structure": "a calculated one from the Alexandria database"}, "ground_state": {"method": "r²SCAN", "program": "dft", "energy_above_hull_meV_per_atom": 49, "magnetic_order": "none"}, "notes_on_the_results": {"notes": ["Every transition is moved up by 1.22 eV, which makes the least direct gap 3.84 eV, as in HSE06. The band gap in HSE06 is 3.74 eV, and without phonons nothing is absorbed between the two.", "The transition across r²SCAN's least direct gap, at a point near k = (0.43, 0.02, 0.17), is weak: its Kane energy 2|p|²/m is 0.10 eV, as a mean over polarisations. The first transition at that point whose mean Kane energy is 1 eV or more lies 2.88 eV higher.", "The polarisations' onsets lie close together: their spread, from where one reaches 1 per μm to where all do, is 0.01 eV.", "Up to 11 eV, the mean ε₂, smoothed, has peaks of 6.7 at 4.7 eV, 5.3 at 6.9 eV and 2.5 at 9.8 eV.", "The remaining notes are on the crystal's structure and ground state.", "The crystal's relaxation moved far from the starting structure."]}, "run_times": {"this_property": ["HSE06 single point with band energies (20 atoms, 45 k-points, bands at 9 k-points): 1.7 min on 16 vCPUs (Intel Xeon).", "r²SCAN single point with independent-particle optics, 2 runs (20 atoms, 60 k-points): 63 s (1 k-point for the optics, 54 empty bands) and 12 min (86 empty bands) on 4 vCPUs (AMD EPYC).", "Together these used 77 vCPU-minutes."]}}